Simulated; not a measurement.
{"formula": "CuMgCoF6", "space_group": "C2/c", "property": "refractive index and optical absorption", "method": {"name": "r²SCAN+U by independent particles, moved to HSE06's gap, without excitons, local fields, phonons or spin–orbit coupling", "program": "dft", "known_error": "We have no test on magnets, and in our tests on 54 other crystals with direct gaps over 1.2 eV, it missed the refractive index measured below the gap by 3% on average."}, "notes": ["The onsets share the error of HSE06's gap. In our tests on 44 magnetic insulators of 3d metals, HSE06 missed the measured gap, mostly an edge of absorption, by 0.7 eV on average, and was usually too wide.", "Coordinates of k are in the reciprocal axes of the conventional cell.", "The remaining notes are on the crystal's structure and ground state.", "r²SCAN+U can choose the wrong magnetic order, or give one to a crystal that really has none."], "caution": "Some of these results are doubtful; see the notes after them.", "values": {"refractive_index_at_long_wavelengths": 1.5, "electronic_permittivity": 2.26, "refractive_index_at_589_nm": 1.52, "refractive_index_at_589_nm_by_polarisation": {"perpendicular to the ab plane": 1.51, "along b": 1.51, "along a": 1.53}, "birefringence_at_long_wavelengths": 0.023, "birefringence_at_589_nm": 0.023, "abbe_number": 43, "onset_of_direct_absorption_at_1_per_μm_eV": 4.04, "onset_above_band_gap_eV": 0.79, "onset_of_direct_absorption_at_10_per_μm_eV": 4.14, "direct_absorption_at_589_nm_per_μm": 0, "efficiency_of_an_ideal_solar_cell_0.5_μm_thick_by_direct_absorption_percent": 0.0}, "structure": {"cell": {"a": 5.109, "b": 8.927, "c": 8.786, "beta": 91.08}, "sites": [["Cu", "4a", 0, 0, 0], ["Mg", "4e", 0, 0.3213, 0.25], ["Co", "4e", 0, 0.6545, 0.25], ["F", "8f", 0.1554, 0.1525, 0.375], ["F", "8f", 0.1718, 0.4864, 0.3708], ["F", "8f", 0.1814, 0.1826, 0.8654]], "relaxed_in": "r²SCAN+U (U = 2.3 eV on Co)", "starting_structure": "a calculated one from the Alexandria database"}, "ground_state": {"method": "r²SCAN+U", "program": "dft", "energy_above_hull_meV_per_atom": 59, "magnetic_order": "ferrimagnetic", "kind_of_order_is_decided_in_this_method": false}, "notes_on_the_results": {"notes": ["Every transition is moved up by 2.99 eV, which makes the least direct gap 4.01 eV, as in HSE06. The band gap in HSE06 is 3.25 eV, and without a phonon or the flip of a spin nothing is absorbed between the two.", "The transition across r²SCAN+U's least direct gap, at a point near k = (0.35, 0.01, 0.41), is forbidden or nearly so: its Kane energy 2|p|²/m is under 0.01 eV. No transition at that point up to 3.0 eV higher has a mean Kane energy of 1 eV.", "The polarisations' onsets lie close together: their spread, from where one reaches 1 per μm to where all do, is 0.06 eV.", "Up to 11 eV, the mean ε₂, smoothed by 0.1 eV, has 5 peaks, of which the lowest in energy and the most prominent are 0.76 at 4.2 eV, 0.76 at 5.4 eV, 0.96 at 8.4 eV and 0.78 at 9.8 eV.", "The shift exceeds the gap that it corrects, so the strength of the absorption near the edge is uncertain. Where that absorption is strong, the index is uncertain too, even at long wavelengths. In a magnet one shift for all transitions is crude, and those within an ion's own shell, which colour many such crystals, are missing.", "The remaining notes are on the crystal's structure and ground state.", "The crystal's relaxation began in space group P-31c with 18 atoms in the primitive cell, and didn't keep that symmetry.", "The magnetic order is undecided, since the lowest states are too close to rank with confidence.", "The crystal has moments on Cu, which has no U, and in our tests on such compounds the gap in r²SCAN+U was typically a third of HSE06's."]}, "run_times": {"this_property": ["HSE06 single point with band energies (18 atoms, 32 k-points, bands at 3 k-points, spin-polarised): 3.2 min on 16 vCPUs (AMD EPYC).", "r²SCAN+U single point with independent-particle optics (18 atoms, 180 k-points, 90-point k-mesh for the optics, 147 bands, k·p interpolation between the k-points, spin-polarised): 47 s on 16 vCPUs (AMD EPYC).", "r²SCAN+U single point with independent-particle optics (18 atoms, 180 k-points, 1 k-point for the optics, 33 empty bands, spin-polarised): 47 s on 16 vCPUs (AMD EPYC).", "Together these used 77 vCPU-minutes."]}}